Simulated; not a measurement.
{"property": "core-level binding energies and their shifts (XPS)", "surface": "amorphous SiO₂ with 2.1 OSiMe₃ and 2.1 OH per nm²", "species": "hexyne (3-hexyne), after a reaction on the surface. It has become C7H13 (with CH3 from the slab, bonded to the surface's Si). Within the slab 1 Si–C bond opened.", "structure_from": "r²SCAN+rVV10 in our DFT code relaxed it, after a search with a learned potential. That search was for the whole adsorbate and met this product on the way, so other products may lie lower, and the barrier to it wasn't calculated. In that functional it lies at -1.59 eV from the clean slab and the free adsorbate.", "series": ["Core levels of the products of the adsorption of hexyne on amorphous SiO₂, changing how the surface is ended"], "slab": "The slab was cut from a glass that the learned potential PET-MAD-S 1.6 quenched from the melt, and that r²SCAN+rVV10 relaxed to zero stress. Its lower part is held, and the cut bonds there are capped with H or OH. That potential chose which silanols to condense, and annealed the top, and r²SCAN+rVV10 then chose among several forms. SiMe₃ took the place of H in half of the silanols. Here its cell has 60 O, 32 Si, 46 H and 15 C in all, on 1.45 nm², which makes 0.69 of the added species per nm². This is one patch of 1.5 nm² of one glass, whose sites differ from each other and from other patches'. It has strained small rings, and hollows about 5 Å deep. The clean face is metastable, as a rearranged form of a slab of 137 atoms lies about 0.1 eV lower in r²SCAN+rVV10.", "definition": "A binding energy is the energy that takes one electron out of that atom's core shell, with the other electrons relaxed and the nuclei held, as in the main line of an X-ray photoelectron spectrum (XPS). It counts from the clean face's vacuum level, with the substrate's own lines held where they are on the clean face, as spectra are aligned in practice. A measured spectrum counts from the sample's Fermi level, and so lies several eV lower, so it's the distances between the lines here, the substrate's included, that compare with one. A shift is this line less the other, so that a positive one is a higher binding energy. Its initial-state part is the change in the depth of the shell's Kohn–Sham level without a hole, and its final-state part is the rest, which is negative where the hole is better screened. Satellites, multiplets and vibrations are left out.", "method": "Plane-wave PAW DFT in VASP 6.6.1, in r²SCAN, HSE06 and PBEsol, all on that one structure, with a cutoff of 450 eV, real-space projectors, Gaussian smearing of 0.05 eV, the Γ point, and the Coulomb kernel cut off across the vacuum. The PAW files are O, Si_GW, H and C. Each energy is the difference of two self-consistent total energies, with and without the hole (ΔSCF). The hole is spherical and has no spin, and the rest of the core is frozen. The runs have no spin. The electron leaves the slab. Our own classical correction turns the thin slab, with a hole in every cell, into a thick solid with one hole. It treats the hole as a charge in a layered dielectric (after Komsa and Pasquarello, Phys. Rev. Lett. 110, 095505, 2013), whose permittivity is the slab's own answer to a field in r²SCAN. With a hole the bands' fillings are held, with few or no empty bands, so VASP's warnings of too few bands and of their order are expected. The energy is minimised until a step gains under 3 meV, or for at most 16 steps (twice, if those still gain over 30), in PBEsol from the ground state's orbitals, and then in each other functional from the last one's. That aims at the state which grows out of the ground state, though where the hole pulls an empty level down, electrons can drift into it. Charges are Bader's, from critic2, and count the hole's own. They're only a rough guide to a shift, since a hole makes its atom's basin swell, and the border between two atoms of one element moves easily. So a species' gain of Bader electrons overstates what the hole draws from the slab, most of all where its atom is bonded to the surface. A bond here is a distance within about 0.4 Å of the sum of two covalent radii.", "scale": "The calculation gives only differences, so each functional is made to match one measured line of each element, which no shift depends on: C 1s at 290.84 eV in CH4 gas (as given by Wang and Chong, 2025); Si 2p3/2 at 107.1 eV in SiH4 gas (our estimate from the 107.3 eV that Ozaki et al., 2016 give for Si 2p, which we take for the doublet's centre); O 1s at 539.9 eV in H2O gas (as given by Ozaki et al., 2016).", "known_errors": "Our lab check was on OH, water and small molecules on oxides, half of them on TiO₂. r²SCAN missed 14 measured shifts between two lines of one element in one sample by 0.30 eV on average, or 11% of their mean size (HSE06 by 0.31 eV and PBEsol by 0.29 eV), and by 1.1 at most, and had the right sign in 14 of the 14 of 0.2 eV or more. It missed 4 distances between lines of unlike elements by 0.34 eV on average, or 0.16% (HSE06 by 0.26 eV and PBEsol by 0.53 eV), and by 0.5 at most. That met our own marks. It had no case like this one, with such a species on this sort of substrate, so these values' errors may be larger. On the molecules by which we chose the PAW files, r²SCAN's shifts differed on average from those of all-electron PySCF, whose whole core relaxes, by 0.05 eV for C (1%; 10 molecules; 0.03 eV in the final-state part alone), 0.18 eV for Si (7%; 6 molecules; 0.11 eV in the final-state part alone) and 0.03 eV for O (2%; 8 molecules; 0.05 eV in the final-state part alone). In tests on a few insulators and semiconductors, a line moved by 0.03 eV on average and 0.16 at most with the holes twice as far apart, at the same coverage (21 holes, in PBEsol); by 0.03 eV on average and 0.10 at most with a thicker slab (9 holes, in PBEsol); by 0.01 eV on average and 0.08 at most with a finer k-mesh (15 holes, in PBEsol); by 0.03 eV on average and 0.13 at most with a cutoff of 600 eV and exact projectors (9 holes, in r²SCAN). Between our thin slabs of one compound, the distance of the substrate's own lines from each other varies by up to about 0.4 eV (0.7 in SrTiO₃). No shift of a surface species from a free molecule was checked against measurements, and such a one also has the error of the face's vacuum level. The lines are for this coverage, and include the field of the species in the other cells. In three PBEsol tests outside metals, a quarter of the coverage moved a line by 0.14 to 0.37 eV, or 14 to 27% of the species' change to the vacuum level. A line also depends on its structure: bonds 0.02 Å shorter moved one molecule's Hf 4f by 0.22 eV.", "substrate": {"about": "Its own lines are of a hole on one atom near the clean slab's middle, which is only 7 Å under its outermost atoms, moved by their initial-state shifts to the mean of that element's atoms there.", "binding_energy_eV": {"Si 2p3/2": {"r²SCAN": 108.38, "HSE06": 108.42, "PBEsol": 108.13}, "O 1s": {"r²SCAN": 537.58, "HSE06": 537.54, "PBEsol": 537.54}}, "standard_deviation_of_those_atoms'_levels_in_r²SCAN_eV": {"Si": 0.18, "O": 0.16}, "electronic_permittivity_in_the_slab's_middle_in_r²SCAN": 2.3, "change_of_the_vacuum_level_from_the_clean_face's_in_r²SCAN_eV": 0.0}, "lines": [{"line": "C 1s", "atom": "C1", "which_is": "C in C6H10, bonded to 2 C, and to Si of the surface", "atoms_like_it_with_itself": 1, "bond_lengths_ang": {"C": [1.35, 1.52], "surface Si": [1.88]}, "height_over_the_clean_face's_outermost_heavy_atom_ang": -0.1, "binding_energy_eV": {"r²SCAN": 288.28, "HSE06": 288.36, "PBEsol": 288.43}, "shifts": [{"from": "free hexyne's C bonded to 2 C", "eV": {"r²SCAN": -1.52, "HSE06": -1.54, "PBEsol": -1.5}, "initial-state_part_in_r²SCAN_eV": -0.23, "final-state_part_in_r²SCAN_eV": -1.29}], "in_r²SCAN": {"bader_charge_without_and_with_the_hole_e": [-0.64, -1.46], "species'_gain_of_bader_electrons_with_the_hole": 0.39, "correction_for_the_hole's_images_already_included_eV": 2.53}}, {"line": "C 1s", "atom": "C2", "which_is": "C in C6H10, bonded to 2 C, and to C of the surface", "atoms_like_it_with_itself": 1, "bond_lengths_ang": {"C": [1.35, 1.51], "surface C": [1.5]}, "height_over_the_clean_face's_outermost_heavy_atom_ang": -0.4, "binding_energy_eV": {"r²SCAN": 289.23, "HSE06": 289.29, "PBEsol": 289.3}, "shifts": [{"from": "free hexyne's C bonded to 2 C", "eV": {"r²SCAN": -0.58, "HSE06": -0.61, "PBEsol": -0.63}, "initial-state_part_in_r²SCAN_eV": 0.63, "final-state_part_in_r²SCAN_eV": -1.21}], "in_r²SCAN": {"bader_charge_without_and_with_the_hole_e": [-0.1, -1.16], "species'_gain_of_bader_electrons_with_the_hole": 0.66, "correction_for_the_hole's_images_already_included_eV": 2.53}}, {"line": "C 1s", "atom": "C3", "which_is": "C in C6H10, bonded to 2 H and 2 C", "atoms_like_it_with_itself": 2, "bond_lengths_ang": {"H": [1.09, 1.09], "C": [1.52, 1.53]}, "height_over_the_clean_face's_outermost_heavy_atom_ang": 1.1, "binding_energy_eV": {"r²SCAN": 289.56, "HSE06": 289.6, "PBEsol": 289.58}, "shifts": [{"from": "free hexyne's C bonded to 2 H and 2 C", "eV": {"r²SCAN": -1.72, "HSE06": -1.69, "PBEsol": -1.7}, "initial-state_part_in_r²SCAN_eV": -0.74, "final-state_part_in_r²SCAN_eV": -0.98}], "in_r²SCAN": {"bader_charge_without_and_with_the_hole_e": [0.11, -1.07], "species'_gain_of_bader_electrons_with_the_hole": 0.23, "correction_for_the_hole's_images_already_included_eV": 2.63}}, {"line": "C 1s", "atom": "C4", "which_is": "C in C6H10, bonded to 3 H and C", "atoms_like_it_with_itself": 2, "bond_lengths_ang": {"H": [1.09, 1.09, 1.09], "C": [1.53]}, "height_over_the_clean_face's_outermost_heavy_atom_ang": 0.8, "binding_energy_eV": {"r²SCAN": 289.52, "HSE06": 289.54, "PBEsol": 289.51}, "shifts": [{"from": "free hexyne's C bonded to 3 H and C", "eV": {"r²SCAN": -1.06, "HSE06": -1.07, "PBEsol": -1.1}, "initial-state_part_in_r²SCAN_eV": -0.24, "final-state_part_in_r²SCAN_eV": -0.82}], "in_r²SCAN": {"bader_charge_without_and_with_the_hole_e": [0.11, -1.07], "species'_gain_of_bader_electrons_with_the_hole": 0.16, "range_of_the_like_atoms'_initial-state_shifts_from_this_one_eV": [0.0, 0.06], "correction_for_the_hole's_images_already_included_eV": 2.62}}, {"line": "Si 2p3/2", "atom": "Si5", "which_is": "surface Si bonded to O and 2 C, and to C of the species", "atoms_like_it_with_itself": 1, "bond_lengths_ang": {"O": [1.66], "C": [1.86, 1.86], "species C": [1.88]}, "height_over_the_clean_face's_outermost_heavy_atom_ang": -1.1, "binding_energy_eV": {"r²SCAN": 105.56, "HSE06": 105.59, "PBEsol": 105.49}, "shifts": [{"from": "the substrate's own line", "eV": {"r²SCAN": -2.82, "HSE06": -2.83, "PBEsol": -2.64}, "initial-state_part_in_r²SCAN_eV": -2.31, "final-state_part_in_r²SCAN_eV": -0.51}], "in_r²SCAN": {"bader_charge_without_and_with_the_hole_e": [2.9, 2.17], "correction_for_the_hole's_images_already_included_eV": 2.47}}, {"line": "C 1s", "atom": "C6", "which_is": "surface C bonded to 3 H, and to C of the species", "atoms_like_it_with_itself": 1, "bond_lengths_ang": {"H": [1.09, 1.09, 1.09], "species C": [1.5]}, "height_over_the_clean_face's_outermost_heavy_atom_ang": -1.6, "binding_energy_eV": {"r²SCAN": 289.34, "HSE06": 289.34, "PBEsol": 289.28}, "in_r²SCAN": {"bader_charge_without_and_with_the_hole_e": [0.02, -1.13], "correction_for_the_hole's_images_already_included_eV": 2.46}}], "agreement_of_the_functionals": {"shifts_whose_sign_they_agree_on": 5, "shifts_whose_sign_they_disagree_on": 0, "their_mean_span": "0.07 eV, or 5% of the shifts' mean size"}, "clean_face's_top_atoms'_binding_energies_in_r²SCAN_eV": ["C bonded to 3 H and Si, 0.3 Å deep: 289.12", "Si bonded to O and 3 C, 1.4 Å deep: 105.89", "Si bonded to 4 O, 3.9 Å deep: 107.62", "Si bonded to 4 O, 4.1 Å deep: 108.18"], "structure": {"about": "In Å, with z along the outward normal. The atoms with lines are numbered, and the rest of the species and the slab's nearest atoms follow.", "cell_ang": [[12.048, 0.0, 0.0], [-0.184, 12.041, 0.0], [0.0, 0.0, 25.0]], "atoms": ["C1 0.00 0.00 0.00", "C2 1.16 0.61 -0.31", "C3 -0.80 0.42 1.22", "C4 -1.76 1.56 0.89", "Si5 -0.75 -1.37 -1.04", "C6 2.00 0.23 -1.50", "C 1.77 1.74 0.49", "C 3.10 1.36 1.14", "H -1.20 2.44 0.56", "H -2.37 1.84 1.75", "H -2.43 1.29 0.07", "H -1.38 -0.43 1.60", "H -0.14 0.72 2.04", "H 1.93 2.58 -0.19", "H 1.08 2.09 1.26", "H 2.99 0.50 1.80", "H 3.49 2.20 1.73", "H 3.86 1.12 0.39", "H 2.37 1.12 -2.02", "H 2.90 -0.32 -1.18", "H 1.48 -0.39 -2.22", "O -1.00 -0.90 -2.61", "C -2.41 -1.87 -0.36", "C 0.37 -2.87 -1.12", "H -2.34 -2.28 0.65", "H -2.86 3.59 -0.63", "H -3.10 -1.03 -0.34", "H -2.84 -2.63 -1.00", "H -0.06 -3.63 -1.78", "H 0.49 -3.30 -0.13", "H 1.36 -2.61 -1.49", "H 4.65 -1.35 0.08", "H 0.21 4.61 0.06", "H 0.57 4.51 -1.67", "H 3.05 -2.06 -2.83", "H 5.85 -0.73 -1.06", "C -2.70 4.12 -1.57", "Si -1.32 0.31 -3.60", "H -2.26 3.40 -2.27", "C 0.15 5.15 -0.89", "O -0.45 1.62 -3.12", "C 5.51 -1.63 -0.54"]}, "run_times": ["the ground state of a slab in VASP, in PBEsol and then r²SCAN and then HSE06, with its answer to a field (153 atoms): 950 s on 16 vCPUs (AMD EPYC).", "a core hole of a slab in VASP, in PBEsol and then r²SCAN and then HSE06, 6 runs (153 atoms): 889 to 1,206 s each on 16 vCPUs (AMD EPYC, Intel Xeon)."]}